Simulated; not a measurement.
{"formula": "Zr2GaC", "space_group": "R-3m", "property": "electron–phonon coupling and superconductivity", "method": {"name": "Harmonic phonons and their coupling to the electrons by linear response in r²SCAN, without spin–orbit coupling, and then the isotropic Eliashberg equations, with an assumed μ* of 0.13, the conventional value (arXiv:cond-mat/9604124), which we take at the phonons' root mean square energy", "program": "dft", "known_error": "In our tests on 39 superconductors it gave 0.3 to 5.5 times the measured transition temperature, and typically 1.3 times, on 20 its λ was typically 1.5 times the value inferred from experiment, and a few metals that hardly superconduct, or don't, got transitions of up to 12 K."}, "notes": ["The mesh of phonons stands for a supercell 12 Å wide. The electrons' smearing of 0.4 eV, with which the phonons were calculated, can hide a weak charge-density wave. For the sums over the Fermi surface, the phonons and their coupling were interpolated onto a much denser mesh.", "A transition temperature of zero means that none was found down to 0.1 K.", "Our own script gets the gap at 0 K, which is Δ and not 2Δ, from the isotropic transition by Mitrović's fit, the coherence length from that gap, and the penetration depth from λ and the plasma energy, as means over directions for a crystal without defects."], "caution": "Some of these results are doubtful; see the notes after them.", "structure": {"cell": {"a": 3.332, "c": 21.037}, "sites": [["Zr", "6c", 0, 0, 0.2271], ["Ga", "3a", 0, 0, 0], ["C", "3b", 0, 0, 0.5]], "relaxed_in": "r²SCAN", "starting_structure": "a calculated one from the Alexandria database"}, "values": {"electron_phonon_coupling_lambda": 0.36, "lambda_by_the_element_that_moves": {"Zr": 0.16, "Ga": 0.16, "C": 0.05}, "three_lowest_branches_share_of_lambda_percent": 55, "most_strongly_coupled_share_of_the_zone_that_gives_half_of_lambda_percent": 41, "superconducting_temperature_K": 0.12, "superconducting_temperature_at_other_mu_star_K": {"0.10": 0.35, "0.16": 0}, "superconducting_temperature_anisotropic_K": 0.21, "superconducting_temperature_by_mcmillans_formula_K": 0.15, "superconducting_temperature_by_allen_and_dynes_formula_K": 0.15, "superconducting_gap_meV": 0.019, "london_penetration_depth_nm": 54, "coherence_length_nm": 5100, "sommerfeld_coefficient_with_phonon_enhancement_mJ_per_K2_per_mol_of_formula_units": 3.9, "states_of_both_spins_at_fermi_level_per_eV_per_atom": 0.3, "plasma_energy_eV": 4.2, "root_mean_square_fermi_speed_1e6_m_per_s": 0.62, "coupling_weighted_logarithmic_mean_phonon_energy_meV": 16, "coupling_weighted_root_mean_square_phonon_energy_meV": 29, "lambda_times_mean_square_phonon_energy_meV2": 300, "phonon_energy_below_which_half_of_lambda_lies_meV": 17, "highest_phonon_energy_meV": 72}, "ground_state": {"method": "r²SCAN", "program": "dft", "energy_above_hull_meV_per_atom": 49, "magnetic_order": "none"}, "notes_on_the_results": {"notes": ["The anisotropic transition temperature is from equations that let the gap vary over the Fermi surface, and follow the density of states away from the Fermi level. At a quarter of that temperature, the middle 90% of the states at the Fermi level have gaps of 0.011 to 0.040 meV, a spread of 112% of their mean. With a transition under 1 K, that spread is unsure, and isn't among the values.", "With an eighth of the points on the mesh for the Fermi surface, λ comes out within 1%, and the transition within 0.1 K. The full mesh's density of states is within 3% of the converged one. The phonons' own mesh wasn't refined. The phonons were calculated directly at none of the wavevectors that would double the primitive cell, so an instability there could be missed.", "The remaining notes are on the crystal's structure and ground state.", "Another structure of this formula, one built by analogy in space group P6_3/mmc, lies 11 meV per atom below the crystal."]}, "run_times": {"this_property": ["r²SCAN single point (4 atoms, 196 k-points): 4 s on 4 vCPUs (AMD EPYC).", "r²SCAN relaxation (4 atoms, 722 k-points, 3 steps): 8 s on 4 vCPUs (AMD EPYC).", "r²SCAN relaxation (4 atoms, 3,200 k-points, 3 steps): 6 s on 16 vCPUs (AMD EPYC).", "r²SCAN DFPT electron–phonon coupling with its ground state, Boltzmann resistivity and Eliashberg equations (4 atoms, 675 k-points, 25-point q-mesh, 12,800-point fine k- and q-mesh): 22 min on 16 vCPUs (AMD EPYC).", "Together these used 5.9 vCPU-hours."]}}